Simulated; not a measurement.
{"formula": "KMoBr6", "space_group": "C2/c", "property": "band gap", "method": {"name": "HSE06, without phonons or spin–orbit coupling", "program": "dft", "known_error": "In our one test on a magnet of a 4d or 5d metal HSE06's gap was about 2 eV wider than the measured one, and in 44 magnetic insulators of 3d metals it missed by 0.7 eV on average."}, "notes": ["An atomic sphere holds only a third to three quarters of a 4d or 5d ion's spin.", "The remaining notes are on the crystal's structure and ground state.", "r²SCAN+U+rVV10 can choose the wrong magnetic order, or give one to a crystal that really has none."], "caution": "The crystal's structure or ground state is in some doubt; see the notes after the results.", "values": {"band_gap_eV": 0.87, "gap_type": "direct", "valence_top_at": "Γ", "conduction_bottom_at": "Γ", "least_direct_gap_eV": 0.87, "sizes_of_the_largest_moments_within_atomic_spheres_μB": {"Mo": 0.83}}, "structure": {"cell": {"a": 9.834, "b": 8.652, "c": 11.628, "beta": 96.54}, "sites": [["K", "4e", 0, 0.5095, 0.25], ["Mo", "4c", 0.25, 0.25, 0], ["Br", "8f", 0.0176, 0.1679, 0.915], ["Br", "8f", 0.1752, 0.469, 0.5081], ["Br", "8f", 0.1854, 0.1987, 0.2017]], "relaxed_in": "r²SCAN+U+rVV10 (U = 2.7 eV on Mo)", "starting_structure": "a calculated one from the Alexandria database"}, "ground_state": {"method": "r²SCAN+U+rVV10", "program": "dft", "energy_above_hull_meV_per_atom": 106, "band_gap_eV": 0.0, "magnetic_order": "ferromagnetic", "kind_of_order_is_decided_in_this_method": false}, "notes_on_the_results": {"notes": ["Both edges belong to the majority spin.", "The structure was relaxed as a metal's, since r²SCAN+U+rVV10 leaves it no gap.", "The remaining notes are on the crystal's structure and ground state.", "The magnetic order is undecided, since the lowest states are too close to rank with confidence.", "The crystal comes out as a metal with its U, which suits insulators: a U favours moments, and an order of charges or orbitals that would open a gap can be missed."]}, "run_times": {"this_property": ["HSE06 single point with band energies, 3 runs (16 atoms, 30 k-points, spin-polarised): from 39 s (bands at 5 k-points) to 85 s (bands at 7 k-points) on 32 vCPUs, summing to 2.9 min.", "PBEsol+U single point, 5 runs (16 atoms, 9 k-points, spin-polarised): 10 to 14 s each on 4 vCPUs (Intel Xeon), summing to 61 s.", "PBEsol+U search for the lowest filling of the orbitals (16 atoms, 9 k-points, spin-polarised, light settings): 2.8 min on 4 vCPUs (Intel Xeon).", "Together these used 1.8 vCPU-hours."]}}